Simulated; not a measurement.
{"series": "CH3C(CH3)NCCH2* → CH3CCH3* + CH2CN*, on the clean faces of conductors", "what_changes": "the face", "about": "These values are gathered from the members' own records, and the series may have further members that aren't given here. A pair of members is compared in the methods that have both. The methods disagree on it if two put it in opposite orders, each by more than any stated margin, and it's otherwise too close to tell if one is within that margin. Signs are counted likewise. A percentage is null where the mean size is within the margin. Agreement between methods doesn't show that they're right.", "quantities": [{"quantity": "the reaction's energy, in eV", "methods_and_checks": ["Plane-wave PAW DFT. rev-vdW-DF2 made the structures and vibrations, from starts that learned potentials proposed, and r²SCAN+rVV10, optB88-vdW and RPBE are single points on those structures. optB88-vdW is close kin to rev-vdW-DF2, so their agreement shows little, and RPBE has no dispersion, so it binds large fragments too weakly. A star marks what is adsorbed. Each fragment is alone in its cell on a clean face, where a film that grows is crowded and rough. Energies are electronic, with no zero-point energy unless they say so. Against 9 binding energies of H, O and small molecules on Ru, Rh and Ir, derived from measurements, the mean absolute error was 0.33 eV (29% of the mean size) in rev-vdW-DF2, 0.49 (43%) in r²SCAN+rVV10, 0.33 (29%) in optB88-vdW and 0.29 (25%) in RPBE. In rev-vdW-DF2, all of them were too strong. RPBE's error is mostly that of NH₃ and two alkanes, which it binds too weakly or not at all. In rev-vdW-DF2, 7 differences between them of over 0.2 eV (0.61 on average) were 25% off, and 100% had the right sign. So rev-vdW-DF2 missed our pass mark (0.2 eV and 25%, with differences under 50% off and 85% right in sign). Trends between faces are barely tested. No measured case had a halogen, a precursor or a large ligand, or was on Mo or a compound."], "members": [{"member": "NiSi(010)", "rev-vdW-DF2": -0.22, "r²SCAN+rVV10": -0.28, "optB88-vdW": -0.22, "RPBE": -0.14}, {"member": "η₂-CuAl(001)", "rev-vdW-DF2": -0.25, "r²SCAN+rVV10": -0.19, "optB88-vdW": -0.36, "RPBE": -0.3}], "agreement": {"margin": 0.05, "all methods but RPBE": {"on_each_member's_sign": {"agree": 2, "disagree": 0}, "on_each_pair's_order": {"agree": 0, "disagree": 1}}, "all methods": {"on_each_member's_sign": {"agree": 2, "disagree": 0}, "on_each_pair's_order": {"agree": 0, "disagree": 1}}, "r²SCAN+rVV10 against rev-vdW-DF2": {"on_each_member's_sign": {"agree": 2, "disagree": 0}, "on_each_pair's_order": {"agree": 0, "disagree": 0, "too_close_to_tell": 1}, "mean_difference": 0.0, "mean_absolute_difference_as_percent_of_the_mean_size": 25.5, "mean_absolute_difference_in_changes_between_members_as_percent_of_their_mean_size": null}, "optB88-vdW against rev-vdW-DF2": {"on_each_member's_sign": {"agree": 2, "disagree": 0}, "on_each_pair's_order": {"agree": 0, "disagree": 0, "too_close_to_tell": 1}, "mean_difference": -0.055, "mean_absolute_difference_as_percent_of_the_mean_size": 23.4, "mean_absolute_difference_in_changes_between_members_as_percent_of_their_mean_size": null}, "RPBE against rev-vdW-DF2": {"on_each_member's_sign": {"agree": 2, "disagree": 0}, "on_each_pair's_order": {"agree": 0, "disagree": 0, "too_close_to_tell": 1}, "mean_difference": 0.015, "mean_absolute_difference_as_percent_of_the_mean_size": 27.7, "mean_absolute_difference_in_changes_between_members_as_percent_of_their_mean_size": null}}}, {"quantity": "the barrier, as the rise from the reactants to the highest of them, the top and the products, in eV", "methods_and_checks": ["Plane-wave PAW DFT. rev-vdW-DF2 made the structures and vibrations, from starts that learned potentials proposed, and r²SCAN+rVV10, optB88-vdW and RPBE are single points on those structures. optB88-vdW is close kin to rev-vdW-DF2, so their agreement shows little, and RPBE has no dispersion, so it binds large fragments too weakly. A star marks what is adsorbed. Each fragment is alone in its cell on a clean face, where a film that grows is crowded and rough. Energies are electronic, with no zero-point energy unless they say so. Against 15 barriers of small molecules on Ru, Rh, Ir and NiAl, derived from measurements (three are those of functionals that match molecular beams, one of them RPBE), the mean absolute error was 0.41 eV (46% of the mean size) in rev-vdW-DF2, 0.50 (55%) in r²SCAN+rVV10, 0.35 (39%) in optB88-vdW and 0.16 (18%) in RPBE. On average rev-vdW-DF2 put the 7 from the gas 0.56 eV (77%) too low, the 5 splittings on the surface 0.29 eV (31%) too low and the 3 recombinations 0.28 eV (22%) too high. In rev-vdW-DF2, 29 differences between them of over 0.2 eV (0.87 on average) were 58% off, and 86% had the right sign. So rev-vdW-DF2 missed our pass mark (0.2 eV and 25%, with differences under 50% off and 85% right in sign). RPBE met it. Trends between faces are barely tested. No measured case had a halogen, a precursor or a large ligand, or was on Mo or a silicide."], "members": [{"member": "NiSi(010)", "rev-vdW-DF2": 1.22, "r²SCAN+rVV10": 1.3, "optB88-vdW": 1.17, "RPBE": 1.23}, {"member": "η₂-CuAl(001)", "rev-vdW-DF2": 1.13, "r²SCAN+rVV10": 1.04, "optB88-vdW": 1.06, "RPBE": 1.21}], "agreement": {"margin": 0.05, "all methods but RPBE": {"on_each_member's_sign": {"agree": 2, "disagree": 0}, "on_each_pair's_order": {"agree": 1, "disagree": 0}}, "all methods": {"on_each_member's_sign": {"agree": 2, "disagree": 0}, "on_each_pair's_order": {"agree": 0, "disagree": 0, "too_close_to_tell": 1}}, "r²SCAN+rVV10 against rev-vdW-DF2": {"on_each_member's_sign": {"agree": 2, "disagree": 0}, "on_each_pair's_order": {"agree": 1, "disagree": 0}, "mean_difference": -0.005, "mean_absolute_difference_as_percent_of_the_mean_size": 7.2, "mean_absolute_difference_in_changes_between_members_as_percent_of_their_mean_size": 188.9}, "optB88-vdW against rev-vdW-DF2": {"on_each_member's_sign": {"agree": 2, "disagree": 0}, "on_each_pair's_order": {"agree": 1, "disagree": 0}, "mean_difference": -0.06, "mean_absolute_difference_as_percent_of_the_mean_size": 5.1, "mean_absolute_difference_in_changes_between_members_as_percent_of_their_mean_size": 22.2}, "RPBE against rev-vdW-DF2": {"on_each_member's_sign": {"agree": 2, "disagree": 0}, "on_each_pair's_order": {"agree": 0, "disagree": 0, "too_close_to_tell": 1}, "mean_difference": 0.045, "mean_absolute_difference_as_percent_of_the_mean_size": 3.8, "mean_absolute_difference_in_changes_between_members_as_percent_of_their_mean_size": 77.8}}}]}